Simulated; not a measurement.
{"formula": "Cs2MoAs2O9", "space_group": "P-1", "property": "relaxed structure and formation energy", "method": {"name": "r²SCAN", "program": "dft", "known_error": "On oxides and halides in our tests, it missed measured formation enthalpies by 0.07 eV per atom and volumes by 1% on average. Its competing phases and elements may have used any of our builds. Put on one zero, their energies agreed within 0.13 meV per atom in nine of ten, but about one magnetic run in fifty ended in another state."}, "notes": ["The hull is built from a list of measured and predicted phases of these elements, in the same method. Most of those were relaxed by a learned potential and then loosely by DFT, which in a few left the potential's cell as it was.", "In our tests the cohesive energies of 22 transition metals missed by 0.4 eV per atom on average, and a compound carries its elements' errors in proportion.", "A label such as Cs1 counts that element's sites, in the structure's order.", "The formation energy is relative to bcc Cs, bcc Mo, black As (not its usual form) and O₂ molecules.", "Our list of phases has no other structure of this formula, so none was compared.", "In a wide-gap oxide of Ti, V, Nb, Ta, Mo or W, the gap in r²SCAN is typically 0 to 15% below the measured edge of absorption, by our tests."], "values": {"formation_energy_eV_per_atom": -1.822, "energy_above_hull_meV_per_atom": 0, "cohesive_energy_eV_per_atom": 4.56, "band_gap_eV": 3.08, "gap_is_direct": false, "least_direct_gap_eV": 3.1, "density_g_per_cm3": 4.27, "volume_Å3_per_atom": 18.2, "magnetic_order": "none", "dimensions_of_bonding": 3, "is_polar": false, "nearest_neighbours_Å": {"As–O": 1.64, "Mo–O": 1.71, "Cs–O": 2.99}, "neighbours": {"Cs1": "10 O at 2.99 to 3.66 Å [1 more O at 4.37 Å]", "Cs2": "10 O at 3.07 to 3.86 Å [2 more O at 4.19 to 4.24 Å]", "Mo": "6 O (2 at 1.71 to 1.72 and 4 at 1.99 to 2.17 Å, the nearest two 102° apart) [MoO₆ octahedron, uneven bonds, angles 75 to 102°]", "As1 and As2": "4 O at 1.64 to 1.77 Å [AsO₄ tetrahedron, angles 99 to 115°]", "O1": "1 Mo at 1.72 Å and 3 Cs (2 at 3.18 and 1 at 3.21 Å)", "O2": "1 As at 1.68 Å, 1 Mo at 2.16 Å (As–O–Mo 131°) and 2 Cs at 3.16 and 3.25 Å", "O3": "1 As at 1.64 Å and 3 Cs (1 at 3.04, 1 at 3.27 and 1 at 3.54 Å)", "O4": "1 As at 1.71 Å, 1 Mo at 1.99 Å (As–O–Mo 124°) and 1 Cs at 3.48 Å", "O5": "1 As at 1.71 Å, 1 Mo at 2.01 Å (As–O–Mo 124°) and 2 Cs at 3.02 and 3.58 Å", "O6": "1 As at 1.64 Å and 4 Cs (3 at 2.99 to 3.36 and 1 at 3.86 Å)", "O7": "2 As at 1.76 and 1.77 Å (125° apart) and 1 Cs at 3.66 Å", "O8": "1 Mo at 1.71 Å and 2 Cs at 3.08 and 3.11 Å", "O9": "1 As at 1.67 Å, 1 Mo at 2.17 Å (As–O–Mo 130°) and 1 Cs at 3.07 Å"}, "shortest_distances_of_other_pairs_Å": {"Cs–As": 3.87, "Cs–Mo": 3.92}, "lowest_mixture_of_other_formulas": [{"formula": "Cs4Mo5As2O22", "space_group": "C222_1", "share_of_atoms": 0.471, "formation_energy_eV_per_atom": -2.051, "structure_is_by_analogy": true}, {"formula": "CsAsO3", "space_group": "P2_1/c", "share_of_atoms": 0.357, "formation_energy_eV_per_atom": -1.674, "structure_is_by_analogy": true}, {"formula": "CsAs3O8", "space_group": "C2/c", "share_of_atoms": 0.171, "formation_energy_eV_per_atom": -1.452, "structure_is_from": "the Materials Project"}], "energy_above_that_mixture_meV_per_atom": -9}, "structure": {"cell": {"a": 7.639, "b": 8.016, "c": 9.058, "alpha": 77.48, "beta": 70.37, "gamma": 88.28}, "sites": [["Cs", "2i", 0.1754, 0.3127, 0.3747], ["Cs", "2i", 0.2557, 0.4285, 0.8413], ["Mo", "2i", 0.2302, 0.9283, 0.7542], ["As", "2i", 0.1698, 0.8375, 0.1388], ["As", "2i", 0.3539, 0.8224, 0.4024], ["O", "2i", 0.0457, 0.7809, 0.8401], ["O", "2i", 0.0501, 0.1405, 0.7448], ["O", "2i", 0.214, 0.6405, 0.1203], ["O", "2i", 0.2252, 0.984, 0.9596], ["O", "2i", 0.2347, 0.9514, 0.5274], ["O", "2i", 0.2682, 0.6248, 0.4695], ["O", "2i", 0.3139, 0.9235, 0.2231], ["O", "2i", 0.4166, 0.8005, 0.7294], ["O", "2i", 0.4151, 0.1556, 0.6474]], "relaxed_in": "r²SCAN", "before_relaxation": {"source": "a guess, made by putting other elements into another crystal's structure, and relaxing or resizing it with learned potentials", "space_group": "P-1", "cell": {"a": 7.763, "b": 7.903, "c": 9.077, "alpha": 78.12, "beta": 70.46, "gamma": 88.63}, "sites": [["Cs", "2i", 0.1717, 0.3103, 0.3759], ["Cs", "2i", 0.2593, 0.4246, 0.8563], ["Mo", "2i", 0.2383, 0.9286, 0.7582], ["As", "2i", 0.1621, 0.8387, 0.1433], ["As", "2i", 0.3493, 0.8228, 0.4043], ["O", "2i", 0.0564, 0.7794, 0.8387], ["O", "2i", 0.0587, 0.1438, 0.7499], ["O", "2i", 0.2163, 0.6405, 0.1253], ["O", "2i", 0.225, 0.9868, 0.9654], ["O", "2i", 0.2477, 0.9567, 0.5319], ["O", "2i", 0.2595, 0.6248, 0.4743], ["O", "2i", 0.2907, 0.9313, 0.2371], ["O", "2i", 0.4208, 0.7992, 0.7371], ["O", "2i", 0.422, 0.1584, 0.6585]]}}, "notes_on_the_results": {"notes": ["DFT reaches this structure both by itself and after a learned potential has taken the relaxation's first steps. No distortion of lower symmetry was looked for, except any that an order of spins or orbitals brings, so the crystal may be unstable against one.", "Through its 6 O, Mo shares corners with 4 As. Through its 4 O, each As shares corners with 2 Mo and 1 As (As–O–As 125°). That count leaves out Cs.", "No moments survive from a start with parallel spins.", "The band gap is indirect, from the zone-boundary point k = (0.5, 0.5, 0.5) to a point near k = (0.25, 0.21, 0.37). The least direct gap lies at the zone-boundary point k = (0.5, 0.5, 0.5). Here k is in the reciprocal axes of the conventional cell."]}, "run_times": {"relaxation_and_ground_state": ["The learned potential PET-MAD, first guess at the structure, which DFT may not use (28 atoms): 26 s on 4 vCPUs (AMD EPYC).", "r²SCAN single point, 3 runs (28 atoms): from 12 s (18 k-points, spin-polarised) to 24 s (84 k-points) on 16 vCPUs (Intel Xeon), summing to 50 s.", "r²SCAN relaxation, 2 runs (28 atoms, 18 k-points, 7 steps): 18 to 24 s each on 16 vCPUs (Intel Xeon).", "r²SCAN single point with band energies, 3 runs (28 atoms, 18 k-points): from 10 s (bands at 15 k-points) to 43 s (bands at 108 k-points) on 16 vCPUs (Intel Xeon), summing to 91 s.", "Together these used 51 vCPU-minutes."]}}